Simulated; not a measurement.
{"fragment": "cyclo[C(C)CHCHCHCH]", "formula": "C6H4", "face": "Mo(110)", "about": "Part of a network of reactions for the thermal atomic layer deposition of Mo on itself. The slab was cut from the crystal at rev-vdW-DF2's lattice (a = 3.149 Å), and is 6.7 Å thick, with its lowest 50% of atoms held. In rev-vdW-DF2's tests of this slab with Cl, CO and an adatom, a finer k-mesh than the energies' moved an energy of adsorption by up to 0.03 eV (1.5%), a wider cell (where the site was the same) by 0.02 eV (0.8%), and more held layers by 0.02 eV (0.9%), where the percentages are of those energies' mean size. ", "method": "Plane-wave PAW DFT. rev-vdW-DF2 made the structures and vibrations, from starts that learned potentials proposed, and r²SCAN+rVV10, optB88-vdW and RPBE are single points on those structures. optB88-vdW is close kin to rev-vdW-DF2, so their agreement shows little, and RPBE has no dispersion, so it binds large fragments too weakly. A star marks what is adsorbed. Each fragment is alone in its cell on a clean face, where a film that grows is crowded and rough. Energies are electronic, with no zero-point energy unless they say so. The slab is Mo64, with its lowest 32 atoms held, in a cell of 1.12 nm² by 22.5 Å, with a dipole correction. Its k-mesh is 2×2 shifted for structures and 3×3 for energies, which are extrapolated from a Gaussian smearing of 0.2 eV. Each energy had a search for lower electronic states. rev-vdW-DF2's also tested for a magnet, and the other methods have spin only where it found one. Free molecules and solids were relaxed in rev-vdW-DF2 too, in cells and meshes of their own, and each method has one cutoff for them and the slab. Atoms count as bonded within 1.22 times the sum of their covalent radii plus 0.1 Å, and hollows of different stacking aren't told apart. Wavenumbers are with the slab held still, so by the reduced mass the stretch of a bond to one of its atoms is too low, by up to about half where that atom is much the lighter.", "search": "The learned potential PET-MAD relaxed 112 starts, which were made by docking it at random sites. It then tried 96 changes to the lowest. Another learned potential relaxed 144 more starts. DFT relaxed 5 of the proposed structures.", "known_errors": ["Against 9 binding energies of H, O and small molecules on Ru, Rh and Ir, derived from measurements, the mean absolute error was 0.33 eV (29% of the mean size) in rev-vdW-DF2, 0.49 (43%) in r²SCAN+rVV10, 0.33 (29%) in optB88-vdW and 0.29 (25%) in RPBE. In rev-vdW-DF2, all of them were too strong. RPBE's error is mostly that of NH₃ and two alkanes, which it binds too weakly or not at all. In rev-vdW-DF2, 7 differences between them of over 0.2 eV (0.61 on average) were 25% off, and 100% had the right sign. So rev-vdW-DF2 missed our pass mark (0.2 eV and 25%, with differences under 50% off and 85% right in sign). Trends between faces are barely tested. No measured case had a halogen, a precursor or a large ligand, or was on Mo or a compound.", "A random 75 early fragments were searched again, about three times as hard and from another seed. In rev-vdW-DF2 that found a state over 0.1 eV lower (3% of a mean formation energy) in 6 of them, by at most 0.8 eV. The larger ones among them had had about 50 to 65 starts on PET-MAD, where later ones have 112."], "first_starts_that_became_something_else_on_PET-MAD": {"cyclo[C(C)CHCCHCH]* + H*": 2, "cyclo[C(C)CCHCHCH]* + H*": 1, "[C]1[C]2[CH][CH][CH][CH]12*": 1}, "formation_energy_eV": {"reaction": "6 CH4(g) → cyclo[C(C)CHCHCHCH]* + 10 H2(g)", "rev-vdW-DF2": 4.91, "r²SCAN+rVV10": 5.6, "optB88-vdW": 5.07, "RPBE": 7.01, "range": "2.10 eV, 37% of their mean size (0.69 eV without RPBE)", "signs": "agree"}, "in_rev-vdW-DF2": {"bonded": "C to 3 Mo; C to 2 Mo (×3); C to 1 Mo (×2)", "bonds_to_the_slab_Å": {"C1–Mo(s)": [2.14, 2.15, 2.17], "C2–Mo(s)": [2.32, 2.52], "C3–Mo(s)": [2.31, 2.44], "C5–Mo(s)": [2.34], "C7–Mo(s)": [2.51, 2.58], "C9–Mo(s)": [2.23]}, "own_bonds_Å": {"C1–C2": 1.45, "C2–C3": 1.53, "C3–C5": 1.49, "C5–C7": 1.47, "C2–C9": 1.46, "C7–C9": 1.44}, "bader_charge_e": -1.68, "bader_charges_e": {"C1": -0.83, "C2": -0.15, "C3": -0.3, "C5": -0.24, "C7": -0.21, "C9": -0.18}, "work_function_eV": {"clean": 4.84, "with_it": 4.36}, "d_band_centre_of_the_bonded_atoms_when_clean_eV": -0.21, "largest_move_of_a_slab_atom_Å": 0.14, "wavenumbers_cm-1": "109 149 229 244 328 386 434 516 537 588 652 687 731 744 767 831 870 915 957 1018 1079 1153 1179 1238 1295 1305 3032 3051 3061 3114", "poses_and_their_eV_above_it_on_the_structures_mesh": [["C to 4 Mo; C to 2 Mo (×3); C to 1 Mo (×2)", 0.0], ["C to 3 Mo; C to 2 Mo (×3); C to 1 Mo (×2)", 0.0], ["C to 3 Mo; C to 1 Mo (×2); C to 2 Mo (×3)", 0.05]], "structure_Å": "C1 0.00 0.00 1.36; C2 -1.31 0.22 1.94; C3 -2.46 -0.79 1.99; H4 -2.34 -1.71 2.57; C5 -3.72 -0.01 2.15; H6 -4.51 -0.38 2.80; C7 -3.33 1.41 2.24; H8 -3.97 2.17 2.70; C9 -1.89 1.52 2.25; H10 -1.32 2.35 2.66; Mo(s) 0.66 1.57 0.05; Mo(s) 1.47 -1.04 0.14; Mo(s) -1.26 -1.12 0.04; Mo(s) -2.15 1.64 0.03; Mo(s) -3.94 -1.02 0.06; Mo(s) -4.82 1.52 0.13"}, "run_times": ["a search for a fragment's poses with the learned potential PET-MAD (74 atoms): 372 s on 16 vCPUs (Intel Xeon).", "relaxations with a learned potential, and not DFT (74 atoms): 17 s on one shared H100.", "rev-vdW-DF2 relaxation of a slab, 6 runs (64 to 74 atoms): 29 to 426 s each on 16 vCPUs (AMD EPYC, Intel Xeon).", "rev-vdW-DF2 single point on a slab, with a search for lower electronic states, 4 runs (64 to 74 atoms): 19 to 620 s each on 16 vCPUs (AMD EPYC, Intel Xeon).", "r²SCAN+rVV10 single point on a slab, with a search for lower electronic states, 2 runs (64 to 74 atoms): 123 to 217 s each on 16 vCPUs (AMD EPYC, Intel Xeon).", "optB88-vdW single point on a slab, with a search for lower electronic states, 2 runs (64 to 74 atoms): 37 to 151 s each on 16 vCPUs (AMD EPYC, Intel Xeon).", "RPBE single point on a slab, with a search for lower electronic states, 2 runs (64 to 74 atoms): 32 to 96 s each on 16 vCPUs (AMD EPYC, Intel Xeon).", "rev-vdW-DF2 force constants of an adsorbate by finite differences in the DFT code, 2 runs (74 atoms): 374 to 806 s each on 16 vCPUs (AMD EPYC)."]}